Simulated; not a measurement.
{"material": "amorphous SiO₂/largely crystalline HfO₂ with an oxide layer of 50% La and 50% Pr", "family": "dipole layers between amorphous silica and largely crystalline hafnia", "design": {"dopant": "Pr", "codopant": "La", "share": 50}, "added_cations_1e14_per_cm2": {"La": 3.63, "Pr": 3.63}, "method": "Learned potentials made this structure. NEP89 quenched the two films, and PET-MAD relaxed them, and then, with every mass set to 25 u, melted the middle of the stack at 5000 K, held it at 3200 K for 4.5 ps, cooled it to 1400 K in 9 ps and then to 100 K, and relaxed it. r²SCAN in our DFT code at 500 eV (PAW, Γ point, dipole correction) then relaxed it for up to 12 steps, towards 0.12 eV/Å. Atoms tagged 0 stayed where the potentials put them, and those tagged 2 moved as one body. The undoped stacks' and crystalline oxides' values were calculated beforehand in our DFT code, with the same PAW files. A threshold shift is the vacuum step of a blank, which is the same stack with a layer of HfO₂, less this stack's. The learned potential is poor for open 4f shells, so it melted La in place of Pr, and only the DFT relaxation tells the two apart. There Pr is trivalent, with its 4f electrons held in the core, so their levels are left out of the gap.", "check_against_measurements": "This method missed its check: for six elements, differences between mean shifts were 0.32 V off, where 0.25 was allowed and predicting no change gives 0.44. That supports a large change's direction, and not its size. The other quantities are unchecked. No measured shift was compared for Pr.", "limits": "There is no silicon channel, gate metal or fixed charge, and the layer was put at the interface by hand. The potentials have no explicit long-range electrostatics. PET-MAD's energies favour large dipoles more than r²SCAN's do, so it probably exaggerates differences between layers. The slab's free faces can set its gap. The melt's height is fixed by an assumed volume for each oxide, which the added thickness mostly repeats.", "note": "This is one small glass. Its step scatters from glass to glass by 0.6 to 1.2 V, depending on the layer, so only the mean of many is a prediction. A state's shares are as our DFT code divides it among the atoms, and another division would give other shares.", "caution": "Some of these results are doubtful; see the notes after them.", "zero_of_the_shifts": "The blank only adds HfO₂ to HfO₂, which should shift nothing, yet its vacuum step lies 0.26 ± 0.05 V from that of the stack with no layer, for an unknown cause. So the zero of these shifts is unsure by about that much, and those from the blank were mostly more negative than the measured ones.", "threshold_shift_of_all_cells_V": {"mean": -0.665, "standard_error": 0.074, "cells": 126, "mean_from_the_stack_with_no_layer": -0.4}, "r2SCAN": {"vacuum_step_hafnia_less_silica_eV": -1.159, "slab_gap_eV": 3.876, "highest_filled_state_shares": {"Si": 0.0, "O": 0.94, "Hf": 0.04, "Pr": 0.0, "La": 0.01}, "lowest_empty_state_shares": {"Si": 0.03, "O": 0.46, "Hf": 0.03, "Pr": 0.41, "La": 0.07}, "threshold_shift_V": -0.773, "largest_force_left_eV_per_angstrom": 0.384, "dopants": {"La": {"effective_coordination_number": 4.92, "oxygen_bond_angstrom": 2.383, "share_of_its_oxygens_on_Si": 0.24, "share_of_its_oxygens_on_Hf": 0.76}, "Pr": {"effective_coordination_number": 5.57, "oxygen_bond_angstrom": 2.403, "share_of_its_oxygens_on_Si": 0.42, "share_of_its_oxygens_on_Hf": 0.58}}, "Si_O_Si_bridges": 42, "oxygens_on_one_Si": 12, "O_O_bonds": 0}, "structure_from_the_learned_potentials": {"cell_angstrom": [10.5, 10.5, 30.0], "elements": "Si O O O O Si Si O O O Si O Si O O Si Si O Si Si O O O O O O O Si O O Si O O O O O O O Si O Si Si O O Si O Si O O O O Si O O O O Si O O O Si O O Si O O Si O O Si Si Si O Hf Hf O O O O O O O O Hf O Hf O O O O O Hf O Hf O Hf O O O O O Hf Hf O O Hf Hf O O O O O Hf Hf O O O O Hf Hf O O O O Hf Hf O O O O Hf Hf O O Hf Hf O Hf Hf O O O Hf O O O O Pr O La La Pr La O O Pr O O O O Pr O La O", "tags": "00000101101101110010101010110010110000110110010101101101111000011010010022122212111111222121212112212111221211122211112212211211122222211221221111111111111111111111", "positions_angstrom": [[2.89, 8.423, 6.027], [7.888, 6.806, 6.376], [8.286, 2.009, 7.354], [9.665, 8.575, 5.879], [4.387, 8.602, 5.452], [9.408, 1.12, 15.374], [6.776, 9.222, 8.909], [4.253, 3.515, 9.999], [1.106, 4.263, 13.823], [8.072, 8.752, 8.045], [0.707, 0.95, 12.731], [2.356, 4.182, 11.506], [1.938, 3.24, 7.094], [7.197, 10.454, 9.868], [4.923, 5.77, 16.429], [8.986, 4.952, 10.078], [1.843, 8.073, 8.568], [3.144, 2.26, 6.615], [9.34, 7.22, 12.055], [1.388, 6.0, 6.569], [5.929, 1.878, 10.855], [4.971, 0.527, 5.862], [1.565, 10.207, 12.163], [1.742, 9.541, 5.67], [9.954, 3.608, 10.038], [8.966, 5.626, 8.564], [9.716, 6.1, 10.971], [8.49, 6.256, 14.777], [0.643, 9.047, 8.027], [0.4, 2.81, 6.79], [0.143, 2.136, 10.202], [2.182, 4.626, 6.331], [5.442, 6.844, 12.169], [9.339, 5.398, 15.921], [7.006, 9.18, 5.617], [5.868, 2.868, 6.306], [1.496, 6.551, 8.101], [10.315, 5.756, 6.272], [1.503, 8.622, 11.748], [6.296, 7.979, 9.844], [8.16, 8.385, 6.451], [6.637, 0.436, 11.336], [7.442, 0.743, 12.645], [10.125, 0.452, 6.4], [8.85, 5.644, 6.94], [1.785, 1.978, 10.45], [0.329, 9.528, 6.489], [2.0, 8.286, 10.189], [4.987, 1.571, 8.366], [9.901, 2.528, 16.041], [2.286, 7.865, 12.93], [9.874, 1.693, 7.371], [10.163, 1.501, 11.605], [5.783, 9.548, 11.851], [2.157, 7.042, 5.592], [7.596, 4.676, 10.866], [6.273, 8.001, 11.46], [3.853, 3.603, 13.651], [10.39, 8.396, 11.815], [5.635, 9.435, 7.782], [4.702, 1.822, 6.773], [6.578, 3.609, 8.668], [3.113, 8.473, 7.644], [2.345, 3.575, 13.046], [7.793, 1.139, 15.386], [1.97, 3.516, 8.679], [2.632, 3.33, 10.143], [10.328, 1.296, 8.856], [8.047, 4.34, 6.476], [5.517, 2.625, 9.462], [7.188, 3.207, 7.198], [5.518, 9.542, 6.169], [3.549, 2.098, 22.72], [0.048, 0.627, 24.113], [0.632, 4.25, 15.702], [7.045, 2.097, 22.725], [5.294, 4.585, 24.49], [5.3, 7.026, 24.541], [5.265, 8.772, 20.835], [5.301, 9.834, 24.486], [8.746, 0.593, 20.106], [1.802, 6.059, 20.712], [7.836, 7.899, 12.021], [3.58, 10.057, 20.348], [4.892, 2.949, 16.924], [10.5, 4.907, 20.366], [0.046, 4.625, 22.533], [0.043, 7.349, 22.728], [0.054, 9.876, 22.529], [8.884, 8.742, 20.951], [1.801, 9.831, 24.484], [3.392, 4.66, 17.07], [3.546, 4.626, 22.535], [3.526, 4.982, 20.501], [0.047, 2.1, 22.727], [7.155, 4.79, 20.283], [1.815, 8.721, 20.845], [3.547, 7.346, 22.73], [8.795, 4.585, 24.489], [3.264, 6.089, 18.602], [7.051, 7.344, 22.722], [1.837, 2.22, 19.385], [0.996, 9.936, 17.165], [2.032, 5.647, 16.008], [1.801, 1.773, 24.537], [3.55, 0.627, 24.112], [5.097, 2.35, 19.061], [8.793, 7.029, 24.548], [1.938, 1.96, 13.204], [0.29, 6.113, 18.682], [8.803, 3.487, 20.787], [3.553, 9.871, 22.53], [7.047, 5.879, 24.117], [8.795, 3.215, 23.015], [3.394, 3.632, 18.939], [6.913, 3.255, 18.747], [9.492, 6.635, 13.561], [3.342, 8.842, 18.785], [7.046, 0.629, 24.116], [8.796, 8.465, 23.013], [5.662, 0.654, 19.936], [1.794, 4.581, 24.489], [8.801, 9.838, 24.481], [5.346, 5.896, 20.356], [7.151, 9.768, 20.401], [1.796, 8.462, 23.013], [1.536, 8.054, 16.911], [1.816, 3.51, 20.94], [3.443, 1.068, 18.805], [5.295, 1.778, 24.543], [5.296, 3.217, 23.015], [5.3, 8.463, 23.014], [1.791, 7.024, 24.543], [7.048, 9.875, 22.532], [0.042, 5.877, 24.119], [1.751, 7.443, 19.134], [0.526, 0.846, 18.612], [1.798, 3.215, 23.013], [3.544, 5.877, 24.12], [7.885, 7.549, 15.538], [8.795, 1.778, 24.542], [7.048, 4.622, 22.534], [0.025, 10.06, 20.459], [4.864, 9.85, 15.014], [0.269, 3.504, 18.858], [8.749, 5.977, 20.29], [1.806, 0.752, 20.775], [5.956, 4.66, 12.379], [7.103, 5.774, 18.283], [8.983, 2.142, 18.525], [6.984, 9.689, 14.369], [6.734, 4.375, 16.481], [2.976, 8.049, 15.061], [7.179, 8.782, 18.676], [0.154, 8.841, 18.849], [8.926, 7.261, 18.046], [9.756, 10.32, 16.344], [2.229, 10.342, 15.686], [7.307, 5.224, 14.253], [5.174, 3.372, 20.817], [3.718, 1.462, 15.274], [2.157, 3.074, 16.423], [5.312, 7.402, 18.541], [10.228, 0.745, 14.008]]}, "structure_after_r2SCAN": {"cell_angstrom": [10.5, 10.5, 30.0], "elements": "Si O O O O Si Si O O O Si O Si O O Si Si O Si Si O O O O O O O Si O O Si O O O O O O O Si O Si Si O O Si O Si O O O O Si O O O O Si O O O Si O O Si O O Si O O Si Si Si O Hf Hf O O O O O O O O Hf O Hf O O O O O Hf O Hf O Hf O O O O O Hf Hf O O Hf Hf O O O O O Hf Hf O O O O Hf Hf O O O O Hf Hf O O O O Hf Hf O O Hf Hf O Hf Hf O O O Hf O O O O Pr O La La Pr La O O Pr O O O O Pr O La O", "tags": "00000101101101110010101010110010110000110110010101101101111000011010010022122212111111222121212112212111221211122211112212211211122222211221221111111111111111111111", "positions_angstrom": [[2.89, 8.423, 6.027], [7.888, 6.806, 6.376], [8.286, 2.009, 7.354], [9.665, 8.575, 5.879], [4.387, 8.602, 5.452], [9.582, 1.376, 15.106], [6.776, 9.222, 8.909], [4.262, 3.511, 10.005], [1.221, 4.183, 13.966], [8.072, 8.752, 8.045], [0.938, 1.042, 12.586], [2.386, 4.236, 11.52], [1.938, 3.24, 7.094], [7.229, 10.484, 9.8], [5.604, 5.554, 15.754], [8.965, 4.988, 10.078], [1.843, 8.073, 8.568], [3.144, 2.26, 6.615], [9.422, 7.4, 11.895], [1.388, 6.0, 6.569], [5.983, 1.896, 10.855], [4.971, 0.527, 5.862], [1.717, 10.258, 12.013], [1.742, 9.541, 5.67], [9.94, 3.644, 10.03], [8.966, 5.626, 8.564], [9.697, 6.169, 10.918], [8.85, 6.364, 14.53], [0.643, 9.047, 8.027], [0.4, 2.81, 6.79], [0.151, 2.185, 10.171], [2.182, 4.626, 6.331], [5.448, 7.05, 12.308], [9.703, 5.496, 15.653], [7.006, 9.18, 5.617], [5.868, 2.868, 6.306], [1.496, 6.551, 8.101], [10.315, 5.756, 6.272], [1.533, 8.696, 11.606], [6.288, 8.007, 9.877], [8.16, 8.385, 6.451], [6.74, 0.478, 11.282], [7.688, 0.687, 12.507], [10.125, 0.452, 6.4], [8.85, 5.644, 6.94], [1.8, 2.018, 10.435], [0.329, 9.528, 6.489], [2.126, 8.312, 10.126], [4.987, 1.571, 8.366], [10.127, 2.711, 15.839], [2.245, 7.856, 12.748], [9.874, 1.693, 7.371], [10.248, 1.566, 11.601], [5.805, 9.674, 11.807], [2.157, 7.042, 5.592], [7.562, 4.731, 10.826], [6.296, 8.129, 11.49], [3.99, 3.726, 13.642], [10.412, 8.587, 11.488], [5.635, 9.435, 7.782], [4.702, 1.822, 6.773], [6.578, 3.609, 8.668], [3.113, 8.473, 7.644], [2.443, 3.657, 13.079], [7.99, 1.614, 15.016], [1.97, 3.516, 8.679], [2.643, 3.377, 10.154], [10.328, 1.296, 8.856], [8.047, 4.34, 6.476], [5.526, 2.631, 9.467], [7.188, 3.207, 7.198], [5.518, 9.542, 6.169], [4.149, 1.924, 22.064], [0.648, 0.454, 23.457], [1.017, 4.361, 15.988], [7.644, 1.923, 22.068], [5.894, 4.411, 23.833], [5.899, 6.852, 23.884], [5.831, 8.703, 20.154], [5.9, 9.66, 23.83], [9.423, 0.402, 19.76], [2.351, 5.917, 19.99], [7.883, 8.008, 11.99], [4.084, 9.827, 19.652], [5.473, 2.757, 16.33], [11.119, 4.707, 19.732], [0.645, 4.451, 21.876], [0.643, 7.175, 22.071], [0.654, 9.702, 21.872], [9.476, 8.49, 20.282], [2.401, 9.658, 23.828], [4.088, 4.502, 16.432], [4.146, 4.452, 21.878], [4.142, 4.868, 19.865], [0.646, 1.926, 22.07], [7.7, 4.68, 19.664], [2.448, 8.536, 20.157], [4.147, 7.172, 22.074], [9.394, 4.411, 23.832], [3.915, 5.949, 17.955], [7.651, 7.171, 22.065], [2.442, 2.102, 18.579], [1.037, 9.786, 16.457], [2.639, 5.536, 15.619], [2.401, 1.599, 23.88], [4.149, 0.453, 23.455], [5.726, 2.208, 18.43], [9.393, 6.855, 23.891], [2.209, 1.991, 13.065], [0.96, 5.794, 17.834], [9.397, 3.328, 20.188], [4.153, 9.697, 21.873], [7.647, 5.705, 23.46], [9.395, 3.041, 22.359], [4.057, 3.519, 18.344], [7.507, 3.177, 18.164], [9.813, 6.971, 13.396], [3.883, 8.631, 18.042], [7.646, 0.456, 23.459], [9.396, 8.291, 22.356], [6.591, 0.6, 19.132], [2.394, 4.407, 23.832], [9.401, 9.664, 23.824], [5.929, 5.803, 19.772], [7.752, 9.583, 19.783], [2.396, 8.288, 22.356], [1.714, 7.922, 16.212], [2.378, 3.322, 20.233], [4.121, 0.907, 18.21], [5.894, 1.604, 23.886], [5.896, 3.043, 22.358], [5.9, 8.289, 22.357], [2.39, 6.85, 23.886], [7.647, 9.701, 21.875], [0.642, 5.703, 23.462], [2.337, 7.276, 18.388], [1.08, 0.66, 17.926], [2.397, 3.041, 22.356], [4.144, 5.703, 23.464], [8.179, 7.589, 15.349], [9.395, 1.604, 23.886], [7.648, 4.449, 21.877], [0.668, 9.899, 19.842], [5.266, 9.814, 14.844], [0.766, 3.353, 18.18], [9.418, 5.784, 19.646], [2.397, 0.596, 20.037], [6.018, 4.866, 12.446], [7.637, 5.626, 17.761], [9.429, 1.906, 18.181], [7.393, 9.761, 14.351], [7.462, 4.054, 15.937], [3.384, 7.95, 14.649], [7.754, 8.664, 18.035], [0.695, 8.655, 18.248], [9.452, 7.085, 17.613], [9.662, 10.5, 16.067], [2.476, 10.262, 15.253], [7.775, 5.304, 13.892], [5.811, 3.25, 20.197], [4.026, 1.359, 14.95], [2.6, 2.911, 16.296], [5.934, 7.251, 17.784], [10.534, 0.821, 13.923]]}, "notes_on_the_results": {"known_limit": "Where our DFT code holds a lanthanide's 4f shell in the core, it uses pslibrary's PAW files with an added f projector. That projector was set by agreement with VASP, so a repeat in VASP isn't wholly independent. "}, "run_times": ["melt and quench of 2 cells with the learned potential PET-MAD, 64 runs (164 atoms): 2,612 to 6,873 s each on 4 vCPUs (AMD EPYC, Intel Xeon).", "r²SCAN relaxation in our DFT code, 126 runs (164 atoms): 172 to 1,145 s each on 16 vCPUs (AMD EPYC, Intel Xeon).", "HSE06 single point in our DFT code, 4 runs (164 atoms): 485 to 807 s each on 16 vCPUs (AMD EPYC, Intel Xeon)."]}